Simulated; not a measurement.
{"reaction": "[MoO₄]²⁻ + C₂H₆O₂ ⇌ [MoO₃(C₂H₄O₂)(H₂O)]²⁻", "what": "Exchange of hydroxide, oxide or water for C₂H₆O₂, to give Mo(VI) with 1 × ethylene glycol, at a net charge of −2", "ligand": {"name": "ethylene glycol", "as_a_neutral_molecule": "C₂H₆O₂", "SMILES_without_its_movable_protons,_and_with_its_donors_numbered": "[O-:1]CC[O-:2]"}, "about": "An equilibrium in water at 25 °C and infinite dilution, of the sort that decides what wet etches, cleans and polishes dissolve and keep in solution. A complex here has one central atom, and is given in its lowest form found, with whatever number of bound waters that has. Ions and ligands are crossed to fill series, so many of these species would really precipitate, polymerise or react further, or form too slowly to be seen, and none of that is considered.", "series": ["Exchange of hydroxide, oxide or water for C₂H₆O₂, to give M(VI) with 1 × ethylene glycol, at a net charge of −2", "Exchange of hydroxide, oxide or water for L, with a charge of 0, to give Mo(VI) with 1 × L, at a net charge of −2", "Exchange of hydroxide, oxide or water for C₂H₆O₂, to give Mo(VI) with n × ethylene glycol, at a net charge of −2", "Exchange of hydroxide, oxide or water for C₂H₆O₂, to give Mo(VI) with 1 × ethylene glycol, at a net charge of q"], "method": {"solvent": "There are two models of the water, both inside a continuum. The fuller one gives each solute 12 explicit outer waters, beyond any that are bound to its centre. The other has no outer waters. The continuum has no hydrogen bonds, and hydrates small or highly charged ions too weakly, so without outer waters a reaction that neutralises charge is often too favourable by many powers of ten.", "structures": "The learned potential OrbMol-v2, with a cheap continuum and corrections from DFT, searched the number of bound waters, the donors, the protons' places, the shape and the conformation. The lowest forms were then relaxed in B3LYP-D4 by PySCF, in C-PCM water with SMD's radii, with def2-SVP on H to F, def2-TZVP on heavier atoms (less the main groups' f functions), and diffuse functions on N, chalcogens and halogens. They were ranked by their free energy in ωB97M-V, the main method, less 8 kJ/mol for each bound water, which is our estimate of its gain from outer waters. The lowest was given outer waters, as were any close second and any likely form with one or two more bound waters, which may last only among outer ones. The lowest of those was then taken, by that method and the potential's vibrations, or by DFT's own where those were in doubt. It's used in every method. The model with no outer waters uses the form from which that cluster was begun, which needn't be its own lowest. Except under its clusters, a species is described below as it is with no outer waters.", "outer_waters": "The learned potential searched about 250 arrangements of the outer waters on that form, and B3LYP-D4 relaxed the whole of the likeliest cluster in which the solute keeps its protons and ligands. Its vibrations are from one-sided differences of DFT's forces, less the potential's estimate of their anharmonic error. A solute X has the chemical potential of X(H₂O)₁₂, less that of (H₂O)₁₂ at a twelfth of the liquid's concentration. One minimum so stands for the liquid's many arrangements. Bound waters may come off as it relaxes, which leaves more than 12 outer ones, and those further ones are subtracted at water's own chemical potential. The solute's conformation isn't searched again among the waters, so it may keep an inner hydrogen bond that they would really open. A free ligand, or an ion with only water's ligands, usually has the mean of two or three independent searches. Any CCSD(T) value with outer waters is ωB97M-V's, plus what CCSD(T) changes in the reaction without them, in which each proton is for this counted as H₃O⁺ less H₂O. There is none if a species has another form among the waters.", "free_energies": "All methods share the terms for nuclear motion: a rigid rotor with B3LYP-D4's unscaled harmonic vibrations, from differences of its forces, with Grimme's free-rotor entropy for modes under about 100 cm⁻¹. Small imaginary wavenumbers, which waters' nearly free turns often give, count as real. The terms include the spin's multiplicity and the symmetry number, which for a complex and its clusters is that of its donors on the nearest ideal polyhedron, halved if it's chiral and its ligand isn't. A linear complex has the whole molecule's, if that is larger. Other forms, conformers and orbital degeneracy aren't counted. Solutes are at 1 mol/L, and water is the pure liquid.", "stand_ins": "So it searched again, with a closed-shell element standing in for the centre, for the forms and outer waters of [MoO₄]²⁻, and for the forms and outer waters of [MoO₃(C₂H₄O₂)]²⁻. DFT relaxed both results with the real element, and the second was taken if it was clearly lower or a new form.", "energies": "Final energies are single points by PySCF, in the def2-TZVPD basis with density fitting, in SMD's continuum of water at 25 °C, with SMD18's radii for Br and I and at least 2 Å for each metal. Elements past Kr have def2's scalar-relativistic core potentials, and there is no other relativity, no spin–orbit coupling and no counterpoise correction. The second continuum is C-PCM, with 1.2 times the van der Waals radii (1.32 Å for H, and at least 2.4 Å for metals) and no surface tensions. The values in a vacuum are on the same structures. There most ions with two or more negative charges don't bind their last electrons, which only the basis holds in. CCSD(T) is a composite estimate of its basis limit in a vacuum, with ωB97M-V's solvation energy added: Hartree–Fock in quadruple zeta, MP2's correlation extrapolated from triple and quadruple zeta (both by PySCF), and Psi4's DLPNO-CCSD(T) less its local MP2 in triple zeta, with its normal cut-offs, but for a tight one on pairs and looser ones on triples. The bases are jun-cc-pV(n+d)Z for H, B to F and Al to Cl, cc-pwCVnZ for the d block, and aug-cc-pwCVnZ less its highest diffuse shell for the heavier p block, with core potentials from Cu on. The d block's outer cores and the heavier p block's d shells are correlated, and other cores are frozen. On 14 small reactions of ours, the local approximation was 0.014 eV (0.6% of their mean size) from canonical CCSD(T) on average, and at most 0.04 eV (3%), and bound every complex a little too weakly. The local approximation can err more for a metal's oxo ions than for other species. On seven such reactions it was within 0.04 eV of canonical CCSD(T) for four, and off by 1.0, 2.2 and 2.3 powers of ten for the rest, the last being for HMnO₄'s pKa with no outer waters, which it puts at −2.0 against the canonical −4.3 (about 50% off).", "water": "With outer waters, a water molecule's chemical potential is the step from (H₂O)₁₂ to (H₂O)₁₃, by the means of about 16 searches of each. Without them, it's that of one molecule in the continuum, at 55.34 mol/L.", "properties": "Charges, spins and Wiberg's bond orders are of ωB97M-V's orbitals in SMD, in intrinsic atomic orbitals that are built on the free atoms' Hartree–Fock orbitals. The frontier levels are that calculation's too, where the lowest empty one is often a diffuse state, and the dipole is about the centre of mass.", "tests": "Of 464 species that were searched again with twice the starts, 13 came out over 14 kJ/mol lower with outer waters, which is 2.5 powers of ten in a constant, and 13 as much higher. The largest fall was 25 kJ/mol. Of 925 searches of outer waters on ions that had several, 1 ended over 25 kJ/mol above their middle one, or the lower of two. Such a stray is left out, but wouldn't be noticed in a complex with a ligand, which nearly always has only one. In 189 reactions with no outer waters, ωB97M-V/def2-QZVPPD was 2.9 kJ/mol from the main method on average (4.2% of their free energies' mean size). In 189 reactions with no outer waters, ωB97M-V by Psi4 was 0.9 kJ/mol from the main method on average (1.3% of their free energies' mean size).", "runs": "The runs below include those on rival forms, whose warnings needn't apply to the forms that are used."}, "results": [{"model": "with 12 outer waters", "equation": "[MoO₄]²⁻ + C₂H₆O₂ ⇌ [MoO₃(C₂H₄O₂)(H₂O)]²⁻", "known_error": "We found too few measured constants of this sort to check it. As a rough guide, this is the check of our binding constants. Against 553 binding constants that were measured, or follow from measured constants, ωB97M-V's values with 12 outer waters were 2.5 powers of ten off on average (50% of their mean size), with a mean error of +1.8.", "scatter": "Independent searches of one solute's outer waters scatter by about 6 kJ/mol, which here is a standard deviation of about 1.3 in the value.", "log₁₀ K of exchange": {"ωB97M-V": -5.3, "PBE0-D3(BJ)": -7.1, "r²SCAN-D4": -4.5}, "agreement": "The 3 methods agree in sign, and span 2.6, or 49% of ωB97M-V's value. They share the structures and the model of the water, whose errors aren't in that spread."}, {"model": "with no outer waters", "equation": "[MoO₄]²⁻ + C₂H₆O₂ ⇌ [MoO₃(C₂H₄O₂)]²⁻ + H₂O", "known_error": "We found too few measured constants of this sort to check it. As a rough guide, this is the check of our binding constants. Against 553 binding constants that were measured, or follow from measured constants, ωB97M-V's values with no outer waters were 9.3 powers of ten off on average (185% of their mean size), with a mean error of +9.3.", "log₁₀ K of exchange": {"ωB97M-V": -7.1, "PBE0-D3(BJ)": -7.3, "r²SCAN-D4": -5.6, "LC-ωPBE-D3(BJ)": -7.2, "CCSD(T)": -5.5}, "agreement": "The 5 methods agree in sign, and span 1.8, or 25% of ωB97M-V's value. They share the structures and the model of the water, whose errors aren't in that spread.", "in_another_continuum": {"ωB97M-V in C-PCM": -6.4}}], "free_energy's_parts_kJ_per_mol": {"ωB97M-V energy in a vacuum": -13.4, "ωB97M-V SMD solvation": 42.4, "B3LYP-D4 nuclear motion, with spin and symmetry": 11.4, "total with no outer waters": 40.4, "ωB97M-V change to the model with outer waters": -10.2, "total with 12 outer waters": 30.2}, "species": [{"species": "[MoO₄]²⁻", "spin": "singlet", "coordination_number": 4, "shape": "tetrahedral", "bonds_to_the_centre": [{"donor": "O", "B3LYP-D4_lengths_Å": [1.773, 1.773, 1.773, 1.774], "ωB97M-V_bond_orders": [1.31, 1.31, 1.31, 1.31]}], "ωB97M-V_charges_e": {"Mo": 1.81, "O, on average": -0.95}, "ωB97M-V_levels_eV": {"highest filled": -9.638, "lowest empty": 1.028}, "ωB97M-V_dipole_D": 0.01, "ωB97M-V_SMD_solvation_energy_kJ_per_mol": -935.3, "CCSD_T1_diagnostic": 0.0265, "B3LYP-D4_zero_point_energy_kJ_per_mol": 28.4, "B3LYP-D4_symmetric_stretch_of_the_bonds_to_the_centre_cm⁻¹": 895, "symmetry_number": 12, "searched": {"relaxations by the learned potential": 528, "constitutions ranked by DFT": 19, "forms that DFT began to relax": 13}, "its_clusters_with_outer_waters": [{"hydrogen_bonds_given_to_the_outer_waters": 0, "hydrogen_bonds_taken_from_them": 9, "ωB97M-V_charge_on_them_e": -0.6, "B3LYP-D4_bonds_to_the_centre_Å": {"O": [1.754, 1.773, 1.779, 1.782]}, "ωB97M-V_chemical_potential_less_that_with_no_outer_waters_kJ_per_mol": -24.2}, {"hydrogen_bonds_given_to_the_outer_waters": 0, "hydrogen_bonds_taken_from_them": 8, "ωB97M-V_charge_on_them_e": -0.53, "B3LYP-D4_bonds_to_the_centre_Å": {"O": [1.768, 1.772, 1.774, 1.775]}, "ωB97M-V_chemical_potential_less_that_with_no_outer_waters_kJ_per_mol": -25.8}, {"hydrogen_bonds_given_to_the_outer_waters": 0, "hydrogen_bonds_taken_from_them": 9, "ωB97M-V_charge_on_them_e": -0.59, "B3LYP-D4_bonds_to_the_centre_Å": {"O": [1.753, 1.766, 1.784, 1.785]}, "ωB97M-V_chemical_potential_less_that_with_no_outer_waters_kJ_per_mol": -27.0}]}, {"species": "C₂H₆O₂", "spin": "singlet", "the_ligands'_movable_protons_are_on": {"alcohol O": 2}, "most_positive_proton": {"on": "O", "ωB97M-V_charge_e": 0.4, "B3LYP-D4_bond_length_Å": 0.97}, "ωB97M-V_most_negative_donor's_charge_e": -0.66, "ωB97M-V_levels_eV": {"highest filled": -10.149, "lowest empty": 1.141}, "ωB97M-V_dipole_D": 3.26, "ωB97M-V_SMD_solvation_energy_kJ_per_mol": -40.4, "CCSD_T1_diagnostic": 0.0103, "B3LYP-D4_zero_point_energy_kJ_per_mol": 222.2, "symmetry_number": 1, "searched": {"relaxations by the learned potential": 132, "constitutions ranked by DFT": 1, "forms that DFT began to relax": 4}, "its_clusters_with_outer_waters": [{"hydrogen_bonds_given_to_the_outer_waters": 2, "hydrogen_bonds_taken_from_them": 3, "ωB97M-V_charge_on_them_e": -0.06, "ωB97M-V_chemical_potential_less_that_with_no_outer_waters_kJ_per_mol": 10.6}, {"hydrogen_bonds_given_to_the_outer_waters": 2, "hydrogen_bonds_taken_from_them": 3, "ωB97M-V_charge_on_them_e": -0.03, "ωB97M-V_chemical_potential_less_that_with_no_outer_waters_kJ_per_mol": 19.2}, {"hydrogen_bonds_given_to_the_outer_waters": 2, "hydrogen_bonds_taken_from_them": 3, "ωB97M-V_charge_on_them_e": -0.04, "ωB97M-V_chemical_potential_less_that_with_no_outer_waters_kJ_per_mol": 11.1}]}, {"species": "[MoO₃(C₂H₄O₂)]²⁻", "spin": "singlet", "coordination_number": 5, "shape": "distorted trigonal bipyramidal", "opposite_each_other": ["O and alcohol O of C₂H₄O₂"], "bonds_to_the_centre": [{"donor": "alcohol O of C₂H₄O₂", "B3LYP-D4_lengths_Å": [2.042, 2.096], "ωB97M-V_bond_orders": [0.54, 0.47]}, {"donor": "O", "B3LYP-D4_lengths_Å": [1.753, 1.761, 1.773], "ωB97M-V_bond_orders": [1.43, 1.41, 1.38]}], "ωB97M-V_charges_e": {"Mo": 1.81, "C₂H₄O₂": -1.2, "O, on average": -0.87}, "ωB97M-V_levels_eV": {"highest filled": -8.988, "lowest empty": 1.121}, "ωB97M-V_dipole_D": 7.56, "ωB97M-V_SMD_solvation_energy_kJ_per_mol": -902.5, "CCSD_T1_diagnostic": 0.0242, "B3LYP-D4_zero_point_energy_kJ_per_mol": 188.1, "symmetry_number": 1, "searched": {"relaxations by the learned potential": 352, "constitutions ranked by DFT": 44, "forms that DFT began to relax": 18}, "B3LYP-D4_harmonic_wavenumbers_cm⁻¹": "69 114 205 248 270 295 329 353 365 402 513 612 773 804 885 900 933 1080 1097 1134 1237 1247 1351 1379 1462 1465 2931 2963 3009 3026", "B3LYP-D4_atoms_Å": "Mo 0.000 0.000 0.000; O 0.524 -0.463 -1.976; C 1.642 0.218 -2.480; C 1.498 1.664 -2.020; O 1.023 1.627 -0.691; H 1.695 0.150 -3.584; H 2.584 -0.209 -2.072; H 0.774 2.198 -2.668; H 2.460 2.207 -2.070; O -1.539 -0.764 -0.383; O 1.073 -1.168 0.746; O -0.460 1.083 1.326", "its_clusters_with_outer_waters": [{"its_form_in_this_cluster": {"form": "[MoO₃(C₂H₄O₂)(H₂O)]²⁻", "spin": "singlet", "shape": "octahedral", "donors": {"alcohol O of C₂H₄O₂": 2, "O": 3, "H₂O": 1}}, "hydrogen_bonds_given_to_the_outer_waters": 2, "hydrogen_bonds_taken_from_them": 8, "ωB97M-V_charge_on_them_e": -0.55, "B3LYP-D4_bonds_to_the_centre_Å": {"alcohol O of C₂H₄O₂": [2.107, 2.126], "O": [1.742, 1.76, 1.77], "H₂O": [2.562]}, "ωB97M-V_chemical_potential_less_that_with_no_outer_waters_kJ_per_mol": -31.3}], "the_first_cluster's_B3LYP-D4_atoms_Å": "Mo 0.000 0.000 0.000; O 1.381 -0.624 -1.491; C 2.390 0.319 -1.801; C 1.710 1.672 -1.904; O 0.795 1.767 -0.827; H 2.897 0.052 -2.745; H 3.149 0.335 -0.995; H 1.166 1.752 -2.865; H 2.444 2.496 -1.858; O -0.731 -1.603 -0.166; O 1.106 -0.160 1.336; O -1.293 1.001 0.653; O -1.429 0.340 -2.098; H -0.996 -0.074 -2.871; H -1.449 1.305 -2.267; O -1.237 3.143 -1.848; H -0.864 3.673 -2.567; H -0.449 2.733 -1.391; O 0.925 -4.680 1.679; H 0.944 -4.810 0.706; H 1.475 -3.876 1.848; O 4.518 -2.608 0.438; H 5.030 -3.424 0.540; H 3.909 -2.776 -0.332; O -1.527 -3.335 1.823; H -1.314 -2.666 1.134; H -0.710 -3.884 1.848; O 1.728 3.416 1.047; H 1.802 4.280 0.615; H 1.392 2.801 0.336; O 2.403 -2.422 2.230; H 1.925 -1.618 1.918; H 3.200 -2.477 1.652; O 2.759 -2.929 -1.572; H 2.157 -3.689 -1.412; H 2.183 -2.121 -1.506; O 0.123 -1.374 -3.679; H 0.698 -1.274 -4.452; H 0.678 -1.114 -2.883; O -1.045 -3.398 -2.124; H -0.659 -2.884 -2.865; H -0.998 -2.746 -1.375; O 0.901 -4.960 -1.108; H 0.958 -5.818 -1.553; H 0.144 -4.473 -1.537; O -0.710 3.036 2.412; H 0.163 3.281 2.036; H -0.998 2.303 1.818"}], "run_times": ["a search by a learned potential (OrbMol-v2, with a cheap continuum), with single points by B3LYP-D4 in C-PCM water in PySCF, 3 runs (3 to 14 atoms): 18 to 59 s each on 8 vCPUs (AMD EPYC).", "relaxation of the likeliest forms by B3LYP-D4 in C-PCM water, in PySCF, 4 runs (3 to 10 atoms): 17 to 72 s each on 4 vCPUs (AMD EPYC).", "a search by a learned potential (OrbMol-v2, with a cheap continuum), with single points and forces by B3LYP-D4 in C-PCM water in PySCF, 2 runs (14 to 21 atoms): 142 to 862 s each on 8 vCPUs (AMD EPYC, Intel Xeon).", "relaxation of the likeliest forms by B3LYP-D4 in C-PCM water, in PySCF, 4 runs (11 to 18 atoms): 102 to 279 s each on 8 vCPUs (AMD EPYC).", "a search by a learned potential (OrbMol-v2, with a cheap continuum and a closed-shell stand-in for the centre), with single points by B3LYP-D4 in C-PCM water in PySCF (11 atoms): 65 s on 8 vCPUs (AMD EPYC).", "a search by a learned potential (OrbMol-v2, with a cheap continuum and a closed-shell stand-in for the centre), with single points and forces by B3LYP-D4 in C-PCM water in PySCF, 2 runs (14 to 21 atoms): 167 to 793 s each on 8 vCPUs (AMD EPYC, Intel Xeon).", "vibrations by B3LYP-D4 in C-PCM water, in PySCF, 4 runs (3 to 12 atoms): 5 to 386 s each on 4 vCPUs (AMD EPYC).", "def2-TZVPD single points in PySCF, in four functionals in SMD water, and in ωB97M-V also in C-PCM and a vacuum, 6 runs (3 to 12 atoms): 11 to 327 s each on 4 vCPUs (AMD EPYC).", "a search for forms with more bound waters by a learned potential (OrbMol-v2, with a cheap continuum), with single points by B3LYP-D4 in C-PCM water in PySCF, 2 runs (11 to 18 atoms): 34 to 65 s each on 8 vCPUs (AMD EPYC).", "a search of outer waters by a learned potential (OrbMol-v2, with a cheap continuum), 7 runs (41 to 48 atoms): 451 to 880 s each on 32 vCPUs (AMD EPYC, Intel Xeon).", "relaxation with outer waters by B3LYP-D4 in C-PCM water, in PySCF, 11 runs (41 to 48 atoms): 384 to 1,314 s each on 16 vCPUs (AMD EPYC, Intel Xeon).", "a search of outer waters by a learned potential (OrbMol-v2, with a cheap continuum), with a closed-shell stand-in for the centre, 4 runs (41 to 48 atoms): 423 to 1,235 s each on 32 vCPUs (AMD EPYC, Intel Xeon).", "vibrations with outer waters by B3LYP-D4 in C-PCM water, in PySCF, 8 runs (41 to 48 atoms): 1,143 to 1,836 s each on 32 vCPUs (AMD EPYC).", "def2-TZVPD single points in PySCF, in three functionals in SMD water, 7 runs (41 to 48 atoms): 429 to 1,044 s each on 16 vCPUs (AMD EPYC, Intel Xeon)."]}